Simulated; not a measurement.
{"material": "amorphous SiO₂/largely crystalline HfO₂ with an oxide layer of 75% Ge and 25% Ba", "family": "dipole layers between amorphous silica and largely crystalline hafnia", "design": {"dopant": "Ba", "codopant": "Ge", "share": 75}, "added_cations_1e14_per_cm2": {"Ba": 1.81, "Ge": 5.44}, "method": "Learned potentials made this structure. NEP89 quenched the two films, and PET-MAD relaxed them, and then, with every mass set to 25 u, melted the middle of the stack at 5000 K, held it at 3200 K for 4.5 ps, cooled it to 1400 K in 9 ps and then to 100 K, and relaxed it. r²SCAN at 500 eV (PAW, Γ point, dipole correction) then relaxed it for up to 12 steps, towards 0.12 eV/Å. Atoms tagged 0 stayed where the potentials put them, and those tagged 2 moved as one body. The undoped stacks' and crystalline oxides' values were calculated beforehand in the DFT code, with the same PAW files. A threshold shift is the vacuum step of a blank, which is the same stack with a layer of HfO₂, less this stack's.", "check_against_measurements": "This method missed its check: for six elements, differences between mean shifts were 0.32 V off, where 0.25 was allowed and predicting no change gives 0.44. That supports a large change's direction, and not its size. The other quantities are unchecked. No measured shift was compared for Ba. No measured shift was compared for Ge.", "limits": "There is no silicon channel, gate metal or fixed charge, and the layer was put at the interface by hand. The potentials have no explicit long-range electrostatics. PET-MAD's energies favour large dipoles more than r²SCAN's do, so it probably exaggerates differences between layers. The slab's free faces can set its gap. The melt's height is fixed by an assumed volume for each oxide, which the added thickness mostly repeats.", "note": "This is one small glass. Its step scatters from glass to glass by 0.6 to 1.2 V, depending on the layer, so only the mean of many is a prediction. A state's shares are as the DFT code divides it among the atoms, and another division would give other shares.", "zero_of_the_shifts": "The blank only adds HfO₂ to HfO₂, which should shift nothing, yet its vacuum step lies 0.26 ± 0.05 V from that of the stack with no layer, for an unknown cause. So the zero of these shifts is unsure by about that much, and those from the blank were mostly more negative than the measured ones.", "threshold_shift_of_all_cells_V": {"mean": -0.513, "standard_error": 0.077, "cells": 126, "mean_from_the_stack_with_no_layer": -0.243}, "left_out_of_the_mean_because": "the gap was under 0.2 eV", "r2SCAN": {"vacuum_step_hafnia_less_silica_eV": -1.197, "slab_gap_eV": 0.014, "highest_filled_state_shares": {"O": 0.92, "Si": 0.03, "Hf": 0.0, "Ge": 0.04, "Ba": 0.0}, "lowest_empty_state_shares": {"O": 0.95, "Si": 0.0, "Hf": 0.04, "Ge": 0.01, "Ba": 0.0}, "threshold_shift_V": -0.225, "largest_force_left_eV_per_angstrom": 0.042, "dopants": {"Ba": {"effective_coordination_number": 5.93, "oxygen_bond_angstrom": 2.709, "share_of_its_oxygens_on_Si": 0.54, "share_of_its_oxygens_on_Hf": 0.46}, "Ge": {"effective_coordination_number": 3.79, "oxygen_bond_angstrom": 1.779, "share_of_its_oxygens_on_Si": 0.53, "share_of_its_oxygens_on_Hf": 0.32}}, "Si_O_Si_bridges": 40, "oxygens_on_one_Si": 16, "O_O_bonds": 0}, "structure_from_the_learned_potentials": {"cell_angstrom": [10.5, 10.5, 29.0], "elements": "O O Si O O O O O O Si Si O Si Si Si O O O Si O O O Si O O O Si Si O O Si O O O Si O Si O O Si O O O O O Si O Si O Si Si O O Si Si Si O O O O O Si O O O O Si Si O O O O Hf Hf O Hf O O Hf O Hf O O Hf Hf O Hf O Hf O O O O O O Hf O O O O O Hf O Hf O O Hf Hf O O Hf O O O O O O O O O Hf O O O O Hf O O Hf Hf Hf O O Hf O Hf Hf O O O O O Hf O O Ge O O O O O O Ge O Ge Ge O Ge O O Ge O O O Ba Ba", "tags": "1000010001111101010001000001111010010001110111011001110010010001001010101112121211112221212222111111221111212121222121221211221211112222222211221111111111111111111111", "positions_angstrom": [[5.297, 4.278, 10.024], [2.27, 1.735, 8.268], [4.449, 5.534, 6.07], [8.019, 7.15, 5.077], [8.524, 3.012, 6.302], [0.659, 4.652, 10.31], [5.318, 6.712, 5.329], [0.569, 9.319, 8.518], [6.514, 10.289, 7.568], [2.932, 0.764, 9.469], [0.063, 8.464, 11.669], [5.892, 8.981, 9.697], [2.971, 3.85, 13.452], [0.407, 0.935, 11.361], [6.81, 8.898, 8.385], [2.112, 8.61, 17.175], [5.598, 1.404, 5.705], [8.338, 8.994, 8.977], [6.651, 0.181, 5.97], [6.735, 7.722, 7.275], [9.37, 0.597, 7.721], [2.85, 2.248, 13.815], [8.494, 4.187, 7.415], [1.124, 5.967, 8.193], [9.398, 8.479, 6.768], [2.342, 7.92, 7.046], [1.857, 1.486, 6.68], [9.919, 3.618, 10.041], [4.445, 0.804, 10.12], [1.562, 8.489, 12.263], [6.18, 1.294, 13.008], [7.057, 4.287, 8.115], [6.382, 5.089, 12.18], [2.818, 5.676, 5.976], [5.484, 4.293, 8.46], [1.568, 4.58, 13.469], [4.62, 2.615, 6.202], [8.17, 0.663, 5.533], [8.886, 5.684, 6.998], [5.144, 9.958, 10.792], [10.226, 9.94, 11.076], [6.15, 0.0, 11.98], [1.88, 10.378, 6.448], [4.047, 8.983, 11.421], [3.76, 3.988, 12.02], [1.119, 6.15, 9.87], [4.791, 5.529, 7.665], [1.182, 4.917, 17.032], [0.264, 1.378, 12.855], [1.972, 9.331, 7.681], [1.638, 6.504, 6.726], [8.683, 4.194, 10.963], [10.195, 2.087, 10.413], [5.312, 3.986, 11.634], [9.27, 1.555, 6.398], [6.573, 7.714, 5.655], [2.575, 6.611, 10.455], [0.367, 1.914, 6.121], [4.869, 4.063, 5.47], [7.578, 1.63, 13.806], [4.868, 2.918, 7.804], [9.285, 6.987, 6.116], [3.149, 9.836, 8.673], [5.905, 2.551, 12.057], [9.59, 3.572, 8.443], [6.321, 9.27, 5.183], [3.526, 1.157, 14.785], [9.541, 9.507, 8.024], [1.922, 0.81, 10.709], [3.066, 2.214, 5.883], [3.95, 4.631, 14.508], [0.346, 6.641, 5.725], [4.778, 4.227, 19.771], [8.392, 4.248, 19.782], [1.31, 0.704, 18.297], [3.102, 0.614, 22.385], [6.636, 0.382, 20.187], [8.351, 9.706, 21.907], [4.796, 9.486, 19.782], [6.6, 7.3, 23.92], [10.0, 1.811, 18.172], [6.748, 1.202, 16.483], [10.056, 5.54, 20.344], [6.63, 1.711, 18.536], [10.101, 5.861, 22.397], [3.097, 4.487, 23.87], [8.355, 3.197, 23.493], [4.9, 5.685, 18.367], [4.853, 8.448, 23.491], [6.602, 8.362, 20.199], [1.353, 6.978, 22.104], [4.85, 1.732, 22.1], [4.852, 6.98, 22.102], [3.099, 9.738, 23.853], [10.268, 8.42, 19.108], [8.418, 9.5, 19.698], [1.251, 3.45, 17.747], [3.138, 10.034, 14.765], [8.495, 0.438, 18.333], [10.116, 0.228, 20.305], [10.1, 7.3, 23.919], [3.102, 5.861, 22.397], [3.133, 0.372, 20.208], [1.314, 4.448, 19.841], [4.855, 0.326, 18.283], [8.266, 2.962, 18.185], [6.6, 5.864, 22.394], [3.254, 1.654, 18.316], [10.105, 2.047, 23.913], [0.427, 9.72, 15.067], [8.352, 8.451, 23.491], [6.615, 5.607, 20.339], [8.356, 4.456, 21.914], [1.356, 1.731, 22.094], [1.347, 9.703, 21.906], [6.612, 3.149, 20.072], [6.604, 9.743, 23.863], [5.05, 8.188, 18.173], [4.857, 9.704, 21.907], [10.106, 4.49, 23.871], [1.343, 9.656, 19.645], [3.101, 2.044, 23.92], [10.191, 3.06, 19.8], [3.078, 5.572, 20.287], [4.847, 4.454, 21.914], [4.851, 3.197, 23.495], [4.94, 2.866, 18.236], [6.602, 4.49, 23.865], [3.325, 7.026, 17.906], [6.558, 6.911, 18.814], [9.651, 6.969, 17.649], [2.986, 8.356, 19.609], [8.35, 6.98, 22.102], [10.103, 0.612, 22.387], [6.601, 2.05, 23.916], [1.352, 8.447, 23.491], [6.601, 0.614, 22.388], [3.104, 7.298, 23.923], [10.101, 9.741, 23.862], [8.353, 1.731, 22.1], [1.824, 7.335, 14.715], [2.963, 3.111, 19.762], [1.354, 3.196, 23.493], [1.352, 4.452, 21.911], [8.222, 5.71, 18.311], [7.673, 5.73, 11.09], [9.32, 7.538, 15.788], [10.272, 5.243, 16.403], [0.037, 7.244, 10.525], [3.352, 1.591, 16.309], [7.977, 8.209, 18.055], [4.236, 7.212, 15.967], [9.543, 8.768, 14.606], [8.153, 9.816, 14.937], [8.113, 1.035, 15.437], [1.929, 8.916, 15.452], [2.582, 5.476, 16.471], [3.029, 7.642, 11.862], [5.068, 1.008, 14.174], [1.191, 5.996, 18.36], [3.292, 6.266, 14.794], [9.538, 8.169, 12.932], [3.885, 6.879, 13.14], [9.567, 1.771, 16.056], [9.924, 3.479, 13.859], [5.66, 9.321, 15.908]]}, "structure_after_r2SCAN": {"cell_angstrom": [10.5, 10.5, 29.0], "elements": "O O Si O O O O O O Si Si O Si Si Si O O O Si O O O Si O O O Si Si O O Si O O O Si O Si O O Si O O O O O Si O Si O Si Si O O Si Si Si O O O O O Si O O O O Si Si O O O O Hf Hf O Hf O O Hf O Hf O O Hf Hf O Hf O Hf O O O O O O Hf O O O O O Hf O Hf O O Hf Hf O O Hf O O O O O O O O O Hf O O O O Hf O O Hf Hf Hf O O Hf O Hf Hf O O O O O Hf O O Ge O O O O O O Ge O Ge Ge O Ge O O Ge O O O Ba Ba", "tags": "1000010001111101010001000001111010010001110111011001110010010001001010101112121211112221212222111111221111212121222121221211221211112222222211221111111111111111111111", "positions_angstrom": [[5.394, 4.302, 10.039], [2.27, 1.735, 8.268], [4.449, 5.534, 6.07], [8.019, 7.15, 5.077], [8.524, 3.012, 6.302], [0.623, 4.641, 10.326], [5.318, 6.712, 5.329], [0.569, 9.319, 8.518], [6.514, 10.289, 7.568], [2.921, 0.76, 9.453], [0.034, 8.398, 11.535], [5.805, 8.882, 9.625], [2.907, 3.454, 13.212], [0.377, 0.884, 11.302], [6.81, 8.898, 8.385], [2.079, 8.193, 16.989], [5.598, 1.404, 5.705], [8.33, 9.012, 8.988], [6.651, 0.181, 5.97], [6.735, 7.722, 7.275], [9.37, 0.597, 7.721], [2.861, 1.845, 13.497], [8.494, 4.187, 7.415], [1.124, 5.967, 8.193], [9.398, 8.479, 6.768], [2.342, 7.92, 7.046], [1.857, 1.486, 6.68], [9.879, 3.625, 10.041], [4.417, 0.772, 10.129], [1.525, 8.453, 12.155], [6.161, 1.11, 12.86], [7.057, 4.287, 8.115], [6.295, 4.95, 12.254], [2.818, 5.676, 5.976], [5.484, 4.293, 8.46], [1.518, 4.197, 13.396], [4.62, 2.615, 6.202], [8.17, 0.663, 5.533], [8.886, 5.684, 6.998], [5.109, 9.881, 10.71], [10.169, 9.913, 11.047], [6.231, -0.114, 11.787], [1.88, 10.378, 6.448], [4.047, 8.937, 11.453], [3.641, 3.731, 11.768], [1.092, 6.117, 9.82], [4.791, 5.529, 7.665], [1.109, 4.423, 16.691], [0.256, 1.283, 12.836], [1.972, 9.331, 7.681], [1.638, 6.504, 6.726], [8.621, 4.178, 10.953], [10.148, 2.098, 10.468], [5.242, 3.87, 11.617], [9.27, 1.555, 6.398], [6.573, 7.714, 5.655], [2.554, 6.583, 10.363], [0.367, 1.914, 6.121], [4.869, 4.063, 5.47], [7.572, 1.428, 13.631], [4.868, 2.918, 7.804], [9.285, 6.987, 6.116], [3.149, 9.836, 8.673], [5.836, 2.434, 12.027], [9.59, 3.572, 8.443], [6.321, 9.27, 5.183], [3.486, 0.752, 14.511], [9.541, 9.507, 8.024], [1.88, 0.782, 10.675], [3.066, 2.214, 5.883], [3.952, 4.273, 14.196], [0.346, 6.641, 5.725], [4.744, 3.652, 19.416], [8.311, 3.677, 19.434], [1.248, 0.183, 17.973], [3.038, -0.032, 22.027], [6.572, -0.25, 19.823], [8.288, 9.06, 21.549], [4.776, 8.911, 19.439], [6.537, 6.655, 23.562], [9.965, 1.268, 17.829], [6.693, 0.725, 16.187], [9.991, 4.947, 19.967], [6.565, 1.13, 18.211], [10.038, 5.216, 22.039], [3.034, 3.842, 23.512], [8.291, 2.551, 23.135], [4.835, 5.126, 18.013], [4.789, 7.803, 23.133], [6.561, 7.743, 19.872], [1.289, 6.332, 21.746], [4.786, 1.086, 21.742], [4.788, 6.334, 21.744], [3.036, 9.092, 23.495], [10.193, 7.838, 18.749], [8.359, 8.916, 19.35], [1.134, 2.964, 17.421], [3.101, 9.626, 14.508], [8.453, -0.115, 17.992], [10.069, -0.391, 19.941], [10.036, 6.654, 23.561], [3.038, 5.215, 22.039], [3.072, -0.249, 19.828], [1.224, 3.855, 19.477], [4.806, -0.237, 17.922], [8.198, 2.408, 17.859], [6.537, 5.218, 22.036], [3.206, 1.078, 18.006], [10.042, 1.401, 23.555], [0.369, 9.364, 14.966], [8.288, 7.806, 23.134], [6.542, 4.989, 19.962], [8.293, 3.81, 21.556], [1.292, 1.086, 21.737], [1.283, 9.058, 21.548], [6.554, 2.542, 19.748], [6.54, 9.098, 23.505], [4.999, 7.639, 17.85], [4.793, 9.059, 21.549], [10.043, 3.844, 23.513], [1.292, 9.061, 19.252], [3.038, 1.398, 23.562], [10.117, 2.473, 19.484], [3.008, 4.986, 19.889], [4.784, 3.808, 21.556], [4.787, 2.551, 23.137], [4.882, 2.302, 17.916], [6.538, 3.845, 23.507], [3.273, 6.474, 17.612], [6.494, 6.344, 18.461], [9.569, 6.442, 17.306], [2.942, 7.728, 19.338], [8.286, 6.335, 21.744], [10.04, -0.033, 22.029], [6.538, 1.404, 23.558], [1.288, 7.802, 23.133], [6.538, -0.031, 22.03], [3.04, 6.652, 23.565], [10.037, 9.096, 23.504], [8.289, 1.086, 21.742], [1.696, 6.973, 14.506], [2.896, 2.536, 19.448], [1.291, 2.55, 23.135], [1.288, 3.806, 21.554], [8.166, 5.157, 17.957], [7.449, 5.607, 10.996], [9.244, 7.09, 15.455], [10.209, 4.76, 16.03], [0.002, 7.229, 10.376], [3.227, 1.197, 16.015], [7.891, 7.666, 17.696], [4.102, 6.784, 15.698], [9.508, 8.424, 14.413], [8.118, 9.481, 14.638], [8.083, 0.676, 15.175], [1.888, 8.545, 15.266], [2.508, 4.966, 16.116], [2.99, 7.591, 11.759], [5.054, 0.658, 13.979], [1.114, 5.479, 18.012], [3.164, 5.881, 14.502], [9.499, 7.942, 12.72], [3.79, 6.628, 12.939], [9.539, 1.404, 15.767], [9.654, 3.446, 13.74], [5.649, 8.808, 15.562]]}, "run_times": ["melt and quench of 2 cells with the learned potential PET-MAD, 64 runs (166 atoms): 2,185 to 6,612 s each on 4 vCPUs (AMD EPYC, Intel Xeon).", "r²SCAN relaxation, 128 runs (166 atoms): 106 to 1,053 s each on 16 vCPUs (AMD EPYC, Intel Xeon).", "HSE06 single point, 4 runs (166 atoms): 388 to 528 s each on 16 vCPUs (AMD EPYC)."]}